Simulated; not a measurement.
{"formula": "RbGa3Br8", "space_group": "C2/m", "property": "relaxed structure and formation energy", "method": {"name": "r²SCAN+rVV10", "program": "dft"}, "notes": ["The hull is built from a list of measured and predicted phases of these elements, in the same method. Most of those were relaxed by a learned potential and then loosely by DFT, which in a few left the potential's cell as it was.", "A label such as Ga1 counts that element's sites, in the structure's order.", "The formation energy is relative to bcc Rb, α-Ga and solid Br₂.", "Our list of phases has no other structure of this formula, so none was compared.", "The gap of a halide in r²SCAN+rVV10 is typically 25 to 35% too narrow, by our tests."], "values": {"formation_energy_eV_per_atom": -1.058, "energy_above_hull_meV_per_atom": 48, "cohesive_energy_eV_per_atom": 2.87, "band_gap_eV": 3.45, "gap_is_direct": false, "least_direct_gap_eV": 3.48, "density_g_per_cm3": 3.68, "volume_Å3_per_atom": 35.07, "magnetic_order": "none", "dimensions_of_bonding": 3, "is_polar": false, "nearest_neighbours_Å": {"Ga–Br": 2.32, "Rb–Br": 3.44}, "neighbours": {"Rb": "10 Br (4 at 3.44, 2 at 3.59 and 4 at 4.26 Å)", "Ga1": "6 Br (2 at 3.14 and 4 at 3.16 Å)", "Ga2": "4 Br (1 at 2.32, 1 at 2.34 and 2 at 2.35 Å) [GaBr₄ tetrahedron, angles 107 to 118°]", "Br1": "2 Ga at 2.32 and 3.14 Å (129° apart)", "Br2": "1 Ga at 2.34 Å and 3 Rb (1 at 3.59 and 2 at 4.26 Å)", "Br3": "2 Ga at 2.35 and 3.16 Å and 1 Rb at 3.44 Å"}, "lowest_mixture_of_other_formulas": [{"formula": "GaBr2", "space_group": "C2/m", "share_of_atoms": 0.5, "formation_energy_eV_per_atom": -0.838, "structure_is_from": "Alexandria"}, {"formula": "RbGaBr4", "space_group": "P2_1/c", "share_of_atoms": 0.5, "formation_energy_eV_per_atom": -1.372, "structure_is_by_analogy": true}], "energy_above_that_mixture_meV_per_atom": 48}, "structure": {"cell": {"a": 10.586, "b": 7.571, "c": 10.539, "beta": 94.78}, "sites": [["Rb", "2a", 0, 0, 0], ["Ga", "2c", 0, 0, 0.5], ["Ga", "4i", 0.4247, 0, 0.7362], ["Br", "4i", 0.2972, 0, 0.5457], ["Br", "4i", 0.3248, 0, 0.9257], ["Br", "8j", 0.0569, 0.2506, 0.738]], "relaxed_in": "r²SCAN+rVV10", "before_relaxation": {"source": "a calculated one from the Alexandria database", "space_group": "C2/m", "cell": {"a": 11.563, "b": 7.877, "c": 10.783, "beta": 94.87}, "sites": [["Rb", "2a", 0, 0, 0], ["Ga", "2c", 0, 0, 0.5], ["Ga", "4i", 0.3976, 0, 0.7336], ["Br", "4i", 0.2715, 0, 0.5509], ["Br", "4i", 0.3093, 0, 0.9226], ["Br", "8j", 0.0207, 0.2568, 0.7314]]}}, "notes_on_the_results": {"notes": ["DFT reaches this structure both by itself and after a learned potential has taken the relaxation's first steps. No distortion of lower symmetry was looked for, except any that an order of spins or orbitals brings, so the crystal may be unstable against one.", "Through its 6 Br, Ga1 shares corners with 6 Ga (Ga–Br–Ga 114 to 129°). Through its 4 Br, Ga2 shares corners with 3 Ga (Ga–Br–Ga 114 to 129°). That count leaves out Rb.", "No moments survive from a start with parallel spins.", "The band gap is indirect, from a point near k = (0, 0.28, 0.5) to a point near k = (0.17, 0, 0.33). At their nearest, the two edges' k-points lie 0.27 Å⁻¹ apart. The least direct gap lies at the zone-boundary point k = (0, 0, 0.5). Here k is in the reciprocal axes of the conventional cell."], "on_the_method": {"known_error": "On compounds with a large volume per atom in our tests, it missed measured formation enthalpies by 0.06 eV per atom and volumes by 1.7% on average. Its competing phases and elements may have used any of our builds. Put on one zero, their energies agreed within 0.13 meV per atom in nine of ten, but about one magnetic run in fifty ended in another state."}}, "run_times": {"relaxation_and_ground_state": ["The learned potential PET-MAD, first guess at the structure, which DFT may not use (12 atoms): 13 s on 4 vCPUs (AMD EPYC).", "r²SCAN+rVV10 single point, 2 runs (12 atoms, spin-polarised): 16 s (24 k-points) and 17 s (30 k-points) on 4 vCPUs (AMD EPYC).", "r²SCAN+rVV10 relaxation, 4 runs (12 atoms): from 7 s (18 k-points, 2 steps) to 10 s (30 k-points, 7 steps) on 16 vCPUs (AMD EPYC), summing to 34 s.", "r²SCAN+rVV10 single point with band energies, 2 runs (12 atoms, 30 k-points, bands at 44 k-points): 4 to 8 s each on 16 vCPUs (AMD EPYC).", "Together these used 15 vCPU-minutes."]}}